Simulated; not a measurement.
{"formula": "PdRuTe4", "space_group": "P2_1/c", "property": "Mössbauer parameters", "of": {"nucleus": "99Ru"}, "method": {"name": "r²SCAN", "program": "dft", "known_error": "In our tests its isomer shifts missed 11 measured ones by 0.06 mm/s on average, of a range of 1.9."}, "notes": ["The parameters are for atoms at rest. Velocities are for the γ ray of 89.4 keV. The coupling is eQVzz, for the excited level's tabulated quadrupole moment Q of +231 mb (Stone, IAEA, INDC(NDS)-0833, 2021).", "The isomer shift is against Ru metal, from the density at the nucleus by a straight line that is fitted to the measured shifts of 11 sites. Four of those are complex ions, which we calculated in salts of our own choice. We haven't compared this nucleus's calculated couplings with measured ones.", "Spin–orbit coupling is left out, which can move the gradients at and beside Te. In our tests it moved some heavy elements' by next to nothing, and Bi's in Bi₂Se₃ by over half."], "structure": {"cell": {"a": 6.566, "b": 6.585, "c": 6.545, "beta": 90.88}, "sites": [["Pd", "2a", 0, 0, 0], ["Ru", "2d", 0.5, 0, 0.5], ["Te", "4e", 0.1353, 0.1236, 0.3807], ["Te", "4e", 0.3833, 0.6322, 0.3659]], "relaxed_in": "r²SCAN", "starting_structure": "a calculated one from the Alexandria database"}, "values": {"sites": {"Ru": {"isomer_shift_mm_per_s": -0.6, "quadrupole_coupling_mm_per_s": -0.31, "Vzz_1e21_V_per_m2": -3.97, "asymmetry": 0.34, "Vzz_axis": "at 44° to its shortest bond (to Te)"}}}, "ground_state": {"method": "r²SCAN", "program": "dft", "energy_above_hull_meV_per_atom": 54, "magnetic_order": "none"}, "notes_on_the_results": {"notes": ["By Löwdin's projections, Ru's d orbitals hold 7.56 electrons, and dxy + dx²−y² − (dxz + dyz)/2 − dz² is −0.13, with z along the axis of Vzz. These counts move charge from anions to cations, so they compare only between sites with like neighbours, and to about 0.03 electron. A positive imbalance makes Vzz more positive, but uneven p orbitals, which aren't counted, often outweigh it."]}, "run_times": {"this_property": ["r²SCAN single point with electric field gradients, 2 runs (12 atoms): 10 s (320 k-points) and 49 s (686 k-points) on 16 vCPUs.", "r²SCAN single point (12 atoms, 320 k-points): 13 s on 16 vCPUs (AMD EPYC).", "Together these used 19 vCPU-minutes."]}}